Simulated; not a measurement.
{"formula": "Cr9Ru4", "space_group": "R-3m", "property": "magnetic ground state among collinear orders", "method": {"name": "r²SCAN", "program": "dft", "known_error": "On metals of V to Ni other than oxides and halides in our tests, it told rightly whether a magnet has a net moment or is an antiferromagnet in 82 of 96, made strong magnets' net moments 14% too large on average, and gave moments to 13 of 22 that have no magnetic order. Its competing phases and elements may have used any of our builds. Put on one zero, their energies agreed within 0.13 meV per atom in nine of ten, but about one magnetic run in fifty ended in another state."}, "notes": ["The moments are spins alone, and a site's is that within a sphere whose radius is about 0.4 of its atom's shortest bond.", "A label such as Cr2 counts that element's sites, in the structure's order.", "r²SCAN puts the magnetic metals Cr, Fe and Co too low in energy beside many of their compounds, so one that has been made can seem unstable, most of all where that element is among its competing phases.", "Plain r²SCAN's moments in the antiferromagnetic metals that we tested were about right where the measured ones are large, but 1 to 2 μB too high where those are about 2 μB or less. Plain r²SCAN also gives moments, small or large, to many metals that have no magnetic order."], "caution": "Some of these results are doubtful; see the notes after them.", "values": {"magnetic_order": "antiferromagnetic", "kind_of_order_is_decided_in_this_method": true, "net_moment_μB_per_formula_unit": 0.0, "site_moments_μB": {"Cr2": [2.15, -2.15], "Cr3": [0.73, -0.73, 0.51, -0.51], "Ru2": [0.04, -0.04]}, "list_of_orders": [{"order": "the ground state's order (spins opposed in all of the Cr2–Cr2 pairs at 2.19 Å and all at 6.88 Å)", "energy_meV_per_magnetic_atom": -62}, {"order": "spins opposed in all of the Cr2–Cr2 pairs at 2.19 Å and none at 6.88 Å", "energy_meV_per_magnetic_atom": -56}, {"order": "spins opposed in none of the Cr2–Cr2 pairs at 2.19 Å and all at 6.88 Å (0.3 μB on Cr)", "energy_meV_per_magnetic_atom": -0.5}, {"order": "parallel spins (0.3 μB on Cr)", "energy_meV_per_magnetic_atom": 0}]}, "structure": {"cell": {"a": 4.662, "c": 25.582}, "sites": [["Cr", "3a", 0, 0, 0], ["Cr", "6c", 0, 0, 0.4572], ["Cr", "18h", 0.1656, 0.8344, 0.7425], ["Ru", "6c", 0, 0, 0.1676], ["Ru", "6c", 0, 0, 0.3518]], "relaxed_in": "r²SCAN", "starting_structure": "a calculated one from the Open Quantum Materials Database"}, "ground_state": {"method": "r²SCAN", "program": "dft", "energy_above_hull_meV_per_atom": 278}, "notes_on_the_results": {"notes": ["By their coarse meshes of k-points, the list's energies can be several meV off.", "Spins are opposed in all of the Cr2–Cr2 pairs at 2.19 Å and in 2/3 of the Cr3–Cr3 pairs at 2.32 Å.", "This is the lowest state found from 27 collinear starts. The list's distances and energies, per magnetic atom, are from rougher runs with fewer k-points, on one structure close to the final one. With the two compared states relaxed and with the full k-points, this state lies 46 meV per magnetic atom below the state without moments. The atoms that count as magnetic here are 8/9 of the Cr.", "In its magnetic order, a distortion shifts atoms by up to 0.02 Å, which is averaged out in the structure that is given."]}}